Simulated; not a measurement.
{"formula": "BaGa2As2O7", "space_group": "R32", "property": "Pockels effect", "method": {"name": "r²SCAN perturbation theory for χ⁽²⁾, the Raman tensors, the Born charges and the vibrations at Γ, in a clamped cell at 0 K and at low optical frequency", "program": "The DFT code, with our own scripts for combining those by Veithen, Gonze and Ghosez's formula", "known_error": "In our tests on ten bulk crystals with gaps over 1.5 eV in r²SCAN, a main entry was typically 16% from the measured one and 0.6 to 1.3 times it, but three or four times off against films of AlN and GaN, and other entries were rougher."}, "notes": ["r is in Voigt's notation, with x along a and z along c. Symmetry gives the entries that aren't listed, and all change sign in the inverted crystal.", "Each largest value is over all polarisations of the light and directions of the field. The field's sense, which isn't given, is the one that makes r positive, and its parts' signs follow that.", "A field E changes the refractive index n by −n³rE/2.", "A direction in square brackets is a lattice vector's.", "The remaining notes are on the crystal's structure and ground state.", "The gap in r²SCAN is typically 20 to 30% too narrow, by our tests."], "structure": {"cell": {"a": 5.357, "c": 25.048}, "sites": [["Ba", "3a", 0, 0, 0], ["Ga", "6c", 0, 0, 0.4296], ["As", "6c", 0, 0, 0.2302], ["O", "3b", 0, 0, 0.5], ["O", "18f", 0.019, 0.5953, 0.9336]], "relaxed_in": "r²SCAN", "starting_structure": "a calculated one, made by putting other elements into a structure from the Materials Project or the Crystallography Open Database and relaxing it with the learned potential PET-OMat"}, "values": {"largest_r_pm_per_V": 2.26, "largest_n3r_pm_per_V": 12.6, "largest_n3r_over_the_permittivity_along_the_field_pm_per_V": 1.05, "of_the_largest_r": {"light_polarised": "at θ = 83° from z and φ = −30° from x", "field": "along [110]", "electrons_part_pm_per_V": 0.89, "ions_part_pm_per_V": 1.37, "clamped_permittivity_along_the_field": 11.9, "vibrations_that_give_most": [{"frequency_cm-1": 88, "part_pm_per_V": 1.3, "kinetic_energy": "71% on Ba and 12% on O"}]}, "of_the_largest_n3r_over_the_permittivity": {"light_polarised": "at θ = 84° from z and φ = −30° from x", "field": "at θ = 76° from z and φ = 60° from x", "refractive_index": 1.773, "r_pm_per_V": 2.19, "electrons_part_pm_per_V": 0.87, "ions_part_pm_per_V": 1.32, "clamped_permittivity_along_the_field": 11.6, "vibrations_that_give_most": [{"frequency_cm-1": 88, "part_pm_per_V": 1.28, "kinetic_energy": "71% on Ba and 12% on O"}]}, "r_pm_per_V": {"r11": 2.22, "r41": -0.28}, "electrons_parts_pm_per_V": {"r11": 0.9, "r41": 0.0}, "ions_parts_pm_per_V": {"r11": 1.32, "r41": -0.28}, "refractive_indices_for_light_polarised": {"across c": 1.774, "along c": 1.684}}, "ground_state": {"method": "r²SCAN", "program": "dft", "energy_above_hull_meV_per_atom": 0, "magnetic_order": "none"}, "notes_on_the_results": {"notes": ["The electrons' response keeps r²SCAN's own gap, which is about 4.5 eV on its k-mesh, though a mesh can miss the band edges. The cell is clamped, as above its acoustic resonances, so the part that a piezoelectric strain adds is left out.", "The product n³r is largest for about the same light and field as r."]}, "run_times": {"this_property": ["r²SCAN DFPT Raman tensors and χ⁽²⁾ with their ground state (12 atoms, 3×3×3 k-mesh, 4×4×4 k-mesh for the density and further k-points of its own for the field's response): 33 s on 16 vCPUs (AMD EPYC).", "r²SCAN DFPT Γ-point phonons, permittivity and Born charges with their ground state (12 atoms, 49 k-points, further k-points of its own for the field's response): 27 s on 16 vCPUs (AMD EPYC).", "Together these used 16 vCPU-minutes."]}}